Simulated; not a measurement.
{"formula": "Mg6ZnCoO8", "space_group": "P4/mmm", "property": "orbital make-up of the electronic states", "method": {"name": "r²SCAN+U (U = 2.3 eV on Co), with Löwdin's projections of the states", "program": "our DFT code", "known_error": "In our tests on eleven compounds of Cr to Ni, VASP's U, which acts on other orbitals than our DFT code's, gave the d states 1 to 9 points more of the valence edge, in one made the lowest empty state another band's, and moved the d states' centre up by up to 0.4 eV and the anion's p down by up to 0.6 in the five where those were compared, while another choice of orbitals often changes a share by 10 to 60% of itself."}, "notes": ["Our DFT code projects the states on free atoms' orbitals, made orthogonal by Löwdin's method, and our own script averages over energy, so counts and shares are approximate.", "A shell's centre is the mean energy of the middle 80% of its filled states, over all its element's atoms, and its marks are the means around their 10% and 90% points. Its count includes its share of the bonds, so a formally empty shell has one too.", "What a shell has below the lowest energy that is counted, as in the 2s bands of N, O and F, is left out, so its count can be short.", "In our tests against measurement (in arXiv:1505.05245 and arXiv:2007.11150), r²SCAN put the d states of Zn and Cd 1.6 to 3.2 eV too high.", "Energies are from the valence-band top, and states are counted down to −12 eV, or −17 for Zn 3d. A shell may have gaps between its marks, so its centre is a mean and needn't be a level. Weight in a distant band can pull a mark far out, and the centre too.", "The U lowers the filled states of the shell that it acts on and raises the empty ones, so these figures depend on its size.", "The shares of the highest filled and the lowest empty state are means over any states that are degenerate with them. Those within 0.3 eV can differ, since a flatter band nearby can outweigh that state.", "The rest of the states lies in shells that aren't named, such as most elements' outer s, or in no orbital, as between the atoms. Most metals' empty p shells aren't projected on, so their neighbours' counts and shares take in part of that weight.", "The remaining notes are on the crystal's structure and ground state.", "In our tests on oxides, the gap in r²SCAN with a U missed measured ones by 0.5 eV on average, and was about as often too wide as too narrow.", "r²SCAN+U can choose the wrong magnetic order, or give one to a crystal that really has none."], "caution": "The crystal's structure or ground state is in some doubt; see the notes after the results.", "values": {"filled_shells": {"Zn 3d": {"electrons_per_atom": 9.9, "centre_eV": -4.9, "lower_mark_eV": -5.9, "upper_mark_eV": -2.7}, "Co 3d": {"electrons_per_atom": 7.2, "centre_eV": -2.46, "lower_mark_eV": -5.2, "upper_mark_eV": -0.2}, "O 2p": {"electrons_per_atom": 5.5, "centre_eV": -2.89, "lower_mark_eV": -5.2, "upper_mark_eV": -1.2}}, "shares_within_0.3_eV_of_the_valence_band_top_percent": {"Co 3d": 61, "O 2p": 35, "Zn 3d": 2, "the rest": 2}, "shares_within_0.3_eV_of_the_conduction_band_bottom_percent": {"Co 3d": 94, "O 2p": 4, "the rest": 2}, "shares_of_the_highest_filled_state_percent": {"Co 3d": 65, "O 2p": 34, "the rest": 1}, "shares_of_the_lowest_empty_state_percent": {"Co 3d": 93, "O 2p": 4, "the rest": 3}}, "structure": {"cell": {"a": 4.223, "c": 8.436}, "sites": [["Mg", "1a", 0, 0, 0], ["Mg", "1c", 0.5, 0.5, 0], ["Mg", "4i", 0, 0.5, 0.2506], ["Zn", "1b", 0, 0, 0.5], ["Co", "1d", 0.5, 0.5, 0.5], ["O", "2e", 0, 0.5, 0.5], ["O", "2f", 0, 0.5, 0], ["O", "2g", 0, 0, 0.2477], ["O", "2h", 0.5, 0.5, 0.2476]], "relaxed_in": "r²SCAN+U (U = 2.3 eV on Co)", "starting_structure": "a calculated one from the Alexandria database"}, "ground_state": {"method": "r²SCAN+U", "program": "our DFT code", "energy_above_hull_meV_per_atom": 14, "magnetic_order": "antiferromagnetic"}, "notes_on_the_results": {"notes": ["The remaining notes are on the crystal's structure and ground state.", "The electrons with a U may settle in several states, and this is the lowest that a search found in this cell."]}, "run_times": {"this_property": ["Our DFT code, r²SCAN+U single point with density of states (32 atoms, 75 k-points, 700-point k-mesh for the density of states, spin-polarised): 5.0 min on 16 vCPUs (Intel Xeon)."]}}